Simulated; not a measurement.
{"formula": "BaCo2AsP", "space_group": "I4mm", "property": "electric field gradients and quadrupole couplings", "method": {"name": "r²SCAN", "program": "our DFT code", "known_error": "In our tests on 74 crystals, none a known magnet or with a U, 83 quadrupole couplings lay typically 10% from the measured ones, but small ones can be far off, and in four salts with nearly degenerate d orbitals Fe's Mössbauer splittings were mostly 1.6 to 3 times too large."}, "notes": ["The gradients are for atoms at rest. Vzz is the tensor's principal value of largest size. A coupling is the size of eQVzz/h, for the isotope's tabulated quadrupole moment Q (Stone, IAEA, INDC(NDS)-0833, 2021).", "The gradients are those of the magnetic state, whose order, uneven filling of the orbitals or slight distortion can give a site a gradient or an asymmetry that the structure's symmetry forbids. Where it makes a site's atoms differ, the largest is given. An NQR line leaves out the hyperfine field of that order, which would split it.", "The remaining notes are on the crystal's structure and ground state.", "r²SCAN puts the magnetic metals Cr, Fe and Co too low in energy beside many of their compounds, so one that has been made can seem unstable, most of all where that element is among its competing phases.", "r²SCAN can give a metal moments that are too large, or that the real one lacks, and can choose the wrong order."], "caution": "Some of these results are doubtful; see the notes after them.", "structure": {"cell": {"a": 3.879, "c": 12.451}, "sites": [["Ba", "2a", 0, 0, 0], ["Co", "4b", 0, 0.5, 0.24], ["As", "2a", 0, 0, 0.3409], ["P", "2a", 0, 0, 0.6581]], "relaxed_in": "r²SCAN", "starting_structure": "a calculated one from the Open Quantum Materials Database"}, "values": {"sites": {"Ba": {"Vzz_1e21_V_per_m2": -9.87, "asymmetry": 0.0, "isotope": "137Ba", "quadrupole_coupling_size_MHz": 56.3, "highest_NQR_line_MHz": 28.2}, "Co": {"Vzz_1e21_V_per_m2": -1.71, "asymmetry": 0.51, "isotope": "59Co", "quadrupole_coupling_size_MHz": 17.4, "highest_NQR_line_MHz": 3.63}, "As": {"Vzz_1e21_V_per_m2": -0.21, "asymmetry": 0.0, "Vzz_axis": "along c", "isotope": "75As", "quadrupole_coupling_size_MHz": 1.61, "highest_NQR_line_MHz": 0.803}, "P": {"Vzz_1e21_V_per_m2": 0.81, "asymmetry": 0.0}}}, "ground_state": {"method": "r²SCAN", "program": "our DFT code", "energy_above_hull_meV_per_atom": 49, "magnetic_order": "ferromagnetic", "kind_of_order_is_decided_in_this_method": false}, "repeats": [{"of": "a calculation of field gradients", "report": ["Electric field gradients at As, by VASP in r²SCAN, for the crystal at rest. Vzz is the tensor's principal value of largest size, in 10²¹ V/m², and η its asymmetry. C_Q is the size of eQVzz/h, for ⁷⁵As, which has spin 3/2 and Q = +311 mb. Every atom is held where it was in our DFT code's calculation of the field gradients.", "As: Vzz = −0.25 along c and η = 0, so ⁷⁵As has C_Q = 1.90 MHz and its NQR line at 0.951 MHz. A coarser mesh of k-points changes it by 8%.", "Vzz at other sites: Ba −9.53, Co −1.45, P +0.80.", "In our tests in r²SCAN, gradients of under 10²¹ V/m² differed between the two codes by 0.09 × 10²¹ or more at one site in ten.", "The number of sites follows from the structure, which the repeat holds, so it isn't checked."]}], "notes_on_the_results": {"notes": ["At As, a coarser mesh of k-points changes the gradient by 10%.", "By Löwdin's projections, As's p orbital along the axis of Vzz holds 1.26 electrons, and the two across it 1.27 each on average. These counts move charge from anions to cations, so they compare only between sites with like neighbours, and to about 0.03 electron. In our tests an imbalance of under 0.2 electron followed the gradient poorly.", "At Ba, Co and P, a coarser mesh of k-points may change the gradient by up to a quarter, or by 0.04 × 10²¹ V/m² where it is small.", "The remaining notes are on the crystal's structure and ground state.", "The magnetic order is undecided, since the lowest states are too close to rank with confidence."]}, "run_times": {"this_property": ["Our DFT code, r²SCAN single point with electric field gradients (5 atoms, 3,969 k-points, spin-polarised): 55 s on 16 vCPUs (AMD EPYC).", "Our DFT code, r²SCAN single point with electric field gradients (5 atoms, 2,048 k-points, spin-polarised): 3.1 min on 4 vCPUs (Intel Xeon).", "Our DFT code, r²SCAN single point (5 atoms, 1,024 k-points, spin-polarised): 2.3 min on 4 vCPUs (Intel Xeon).", "Together these used 36 vCPU-minutes."]}}